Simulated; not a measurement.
{"material": "amorphous Al₅₆B₃₃Si₁₁ oxide", "family": "silicate glasses and oxynitrides", "design": {"base": "Al", "second": "Si", "second_percent": 11, "third": "B", "third_percent": 33, "fourth": null, "fourth_percent": 0, "nitrogen": 0}, "nominal_atomic_percent": {"Al": 21.92, "B": 12.92, "O": 60.86, "Si": 4.31}, "method": "One cell of this glass, which learned potentials quenched from the melt and DFT then relaxed. One cell's values scatter about the glass's. Springs kept the hot anions from pairing. So fast a quench leaves more disorder than a real glass has, and the composition may really crystallise or unmix. VASP then calculated the cells in r²SCAN+rVV10 at one k-point, without spin. A cell counts as relaxed if no force is over 0.15 eV/Å. A learned potential proposes how the ions follow a strain or a field, and directions in which it slides are pinned. That can leave one cell's modulus a fifth too high. The moduli are Voigt's averages, an upper bound. Neighbours are counted within 1.32 times the cation's usual distance to its three nearest anions, and their means are over the cations. The mean bond length averages each kind of bond's median. The formation energy is from the elements' crystals and molecules, whose runs had their own cutoff and k-meshes, with no correction. The electrons' responses are plain r²SCAN's. The spectrum is of independent electrons on a finer mesh, with the empty bands raised by HSE06's shift. Tauc's line is fitted where α is 30,000 to 200,000 per cm, and no gap is given where it ends well below the cells' lowest transitions. The index is at 633 nm, from ε∞ in a finite field, with that spectrum's dispersion.", "check_against_measurements": {"summary": "Against measurements on dense films and bulk glasses of oxides and oxynitrides, this method's mean error, and its root-mean-square error in a change, were: density 1% low and 5% (45 cases); Young's modulus 18% low and 21% (29 cases); index 1% high and 3% (34 cases); dielectric constant κ 3% low and 37% (76 cases); Tauc gap 13% low and 23% (31 cases, and 1 with no value). Over amorphous materials of all sorts, they were 1% high and 2% for 50 bond lengths, and 1% high and 13% for 53 coordination numbers. No formation energy or thermal conductivity was compared.", "properties": {"density": {"bar": "met", "least_change_taken_as_resolved": "12%"}, "Young's modulus": {"bar": "missed, with an error in a change of 21% (23% among films), against a bar of 11% and 64% for predicting no change", "least_change_taken_as_resolved": "26%"}, "refractive index": {"bar": "missed, with an error in a change of 4.1% among films, against a bar of 3.5% and 19% for predicting no change", "least_change_taken_as_resolved": "7%"}, "dielectric constant κ": {"bar": "missed, with an error in a change of 37% (45% among films), against a bar of 15% and 90% for predicting no change", "least_change_taken_as_resolved": "57%"}, "Tauc gap": {"bar": "missed, with an error in a change of 23%, against a bar of 9% and 39% for predicting no change", "least_change_taken_as_resolved": "26%"}, "mean bond length": {"bar": "missed, with an error in a change of 2.7% among films, against a bar of 2% and 22% for predicting no change", "least_change_taken_as_resolved": "4%"}, "mean coordination number": {"bar": "missed, with an error in a change of 13% (15% among films), against a bar of 10% and 69% for predicting no change", "least_change_taken_as_resolved": "17%"}}}, "atoms_in_the_cell": {"Al": 21, "B": 13, "O": 61, "Si": 5}, "density_g_per_cm3": 2.609, "mean_coordination": 3.949, "mean_bond_length_angstrom": 1.667, "formation_energy_ev_per_atom": -2.931, "static_dielectric_constant": 5.968, "refractive_index": 1.579, "tauc_gap_ev": 6.448, "electronic_dielectric_constant": 2.464, "hse06_gap_between_levels_at_gamma_ev": 5.816, "failures": ["It gave no elastic constants. They came out unstable, which this method's noise can cause."], "structure_from_the_learned_potential": {"cubic_cell_side_angstrom": 10.515, "positions_angstrom": {"Al": [[2.563, 9.053, 2.591], [6.076, 5.226, 5.311], [7.89, 3.893, 1.556], [3.663, 2.513, 7.453], [10.23, 9.629, 3.373], [2.162, 6.46, 0.864], [9.209, 0.223, 0.894], [4.532, 0.128, 0.737], [2.29, 4.678, 9.054], [7.456, 9.033, 4.854], [0.369, 6.803, 8.983], [5.532, 7.685, 3.25], [5.952, 9.701, 8.628], [6.503, 8.488, 0.88], [5.4, 2.603, 2.3], [0.462, 5.895, 5.288], [5.221, 5.463, 0.786], [5.258, 4.59, 8.024], [7.557, 6.932, 7.385], [2.484, 4.024, 1.782], [9.953, 5.465, 1.039]], "B": [[8.008, 7.602, 9.398], [6.685, 10.414, 2.288], [0.508, 9.56, 9.321], [3.404, 2.444, 0.188], [1.492, 0.693, 7.74], [9.263, 1.978, 3.195], [1.128, 2.603, 3.699], [7.851, 0.738, 4.727], [6.446, 2.071, 8.7], [4.829, 2.848, 5.222], [10.418, 4.205, 7.527], [0.157, 8.253, 1.013], [9.564, 8.039, 5.729]], "O": [[1.376, 1.526, 4.536], [8.208, 7.749, 6.041], [6.62, 0.762, 8.761], [10.375, 6.987, 0.233], [7.622, 10.015, 1.209], [1.651, 8.066, 1.374], [3.934, 2.052, 5.814], [4.905, 6.131, 4.35], [1.079, 5.126, 1.451], [3.444, 4.291, 7.82], [5.338, 5.328, 9.594], [5.3, 2.818, 3.969], [3.822, 2.783, 1.48], [7.524, 5.11, 4.438], [9.09, 4.118, 0.138], [8.771, 1.678, 4.521], [8.51, 5.496, 2.068], [2.102, 5.923, 4.693], [3.534, 5.463, 1.426], [9.808, 0.599, 2.533], [8.846, 6.755, 8.635], [2.155, 3.387, 3.338], [3.877, 1.364, 10.102], [9.451, 9.075, 4.817], [5.298, 2.723, 8.265], [2.173, 6.336, 9.642], [1.463, 10.453, 6.577], [9.87, 6.277, 4.009], [0.853, 0.267, 8.88], [0.684, 8.447, 8.631], [7.44, 7.564, 3.553], [10.393, 2.858, 3.209], [9.947, 8.438, 2.158], [10.428, 9.489, 0.122], [7.118, 8.277, 8.497], [0.07, 7.357, 6.246], [7.32, 10.492, 3.586], [6.15, 4.037, 1.486], [3.559, 10.163, 5.012], [5.825, 0.993, 1.761], [5.693, 8.618, 4.957], [3.196, 10.325, 1.729], [7.517, 0.055, 5.835], [5.764, 9.258, 2.335], [10.489, 4.497, 6.241], [5.723, 6.958, 1.559], [1.422, 9.59, 3.898], [2.136, 1.868, 7.844], [2.447, 3.417, 10.339], [7.403, 2.985, 9.107], [5.342, 3.867, 6.04], [9.782, 3.159, 8.138], [0.591, 5.054, 8.452], [3.52, 7.72, 5.978], [7.859, 7.63, 0.165], [3.584, 7.805, 3.323], [8.211, 2.43, 2.325], [5.36, 9.368, 10.267], [6.32, 5.802, 7.028], [9.306, 1.506, 10.255], [4.838, 9.565, 7.335]], "Si": [[8.974, 2.857, 9.513], [3.404, 6.802, 4.65], [4.419, 9.092, 5.887], [2.023, 0.176, 5.072], [8.346, 6.183, 3.586]]}}, "structure_relaxed_by_dft": {"cubic_cell_side_angstrom": 10.508, "positions_angstrom": {"Al": [[2.562, 9.04, 2.589], [6.083, 5.206, 5.308], [7.886, 3.896, 1.551], [3.655, 2.528, 7.443], [10.226, 9.614, 3.371], [2.16, 6.463, 0.841], [9.208, 0.227, 0.898], [4.525, 0.128, 0.741], [2.28, 4.68, 9.032], [7.459, 9.028, 4.856], [0.373, 6.797, 8.954], [5.535, 7.678, 3.256], [5.936, 9.688, 8.635], [6.504, 8.481, 0.891], [5.403, 2.608, 2.294], [0.467, 5.878, 5.278], [5.224, 5.467, 0.785], [5.253, 4.595, 8.02], [7.547, 6.932, 7.387], [2.491, 4.035, 1.771], [9.951, 5.463, 1.023]], "B": [[8.009, 7.595, 9.403], [6.679, 10.412, 2.295], [0.495, 9.568, 9.309], [3.402, 2.44, 0.177], [1.481, 0.713, 7.73], [9.255, 1.982, 3.198], [1.139, 2.604, 3.688], [7.837, 0.749, 4.747], [6.419, 2.069, 8.721], [4.833, 2.828, 5.22], [10.397, 4.193, 7.509], [0.156, 8.25, 1.005], [9.57, 8.032, 5.732]], "O": [[1.387, 1.519, 4.517], [8.209, 7.742, 6.043], [6.6, 0.757, 8.771], [10.374, 6.983, 0.218], [7.623, 10.01, 1.214], [1.656, 8.065, 1.367], [3.944, 2.021, 5.816], [4.914, 6.121, 4.348], [1.083, 5.127, 1.438], [3.441, 4.304, 7.802], [5.34, 5.333, 9.587], [5.309, 2.804, 3.964], [3.831, 2.793, 1.465], [7.522, 5.1, 4.42], [9.093, 4.112, 0.139], [8.76, 1.688, 4.53], [8.514, 5.493, 2.06], [2.106, 5.897, 4.685], [3.535, 5.477, 1.409], [9.799, 0.598, 2.544], [8.842, 6.744, 8.628], [2.166, 3.389, 3.324], [3.869, 1.35, 10.092], [9.453, 9.074, 4.822], [5.28, 2.727, 8.273], [2.164, 6.339, 9.614], [1.459, 10.455, 6.57], [9.868, 6.286, 4.01], [0.847, 0.286, 8.877], [0.656, 8.452, 8.619], [7.442, 7.563, 3.554], [10.389, 2.863, 3.21], [9.943, 8.424, 2.158], [10.419, 9.492, 0.128], [7.108, 8.273, 8.5], [0.084, 7.34, 6.241], [7.311, 10.484, 3.6], [6.146, 4.047, 1.487], [3.56, 10.14, 5.008], [5.819, 0.996, 1.753], [5.697, 8.605, 4.962], [3.192, 10.323, 1.737], [7.513, 0.053, 5.851], [5.758, 9.253, 2.345], [10.472, 4.48, 6.217], [5.738, 6.95, 1.572], [1.423, 9.576, 3.893], [2.117, 1.897, 7.821], [2.447, 3.423, 10.32], [7.373, 2.984, 9.154], [5.331, 3.859, 6.041], [9.734, 3.165, 8.125], [0.586, 5.044, 8.427], [3.52, 7.696, 5.976], [7.859, 7.626, 0.176], [3.587, 7.796, 3.323], [8.201, 2.434, 2.327], [5.349, 9.353, 10.274], [6.32, 5.791, 7.022], [9.301, 1.5, 10.249], [4.827, 9.546, 7.342]], "Si": [[8.956, 2.853, 9.513], [3.405, 6.781, 4.64], [4.418, 9.073, 5.89], [2.025, 0.17, 5.064], [8.347, 6.18, 3.574]]}}, "run_times": ["melt and quench on the learned potential PET-MAD-S 1.6 (with VASP's single points, to correct its pressure), 6 runs (97 to 102 atoms): 5,302 to 7,039 s each on 4 vCPUs (AMD EPYC, Intel Xeon).", "r²SCAN+rVV10 relaxation in VASP, 6 runs (97 to 102 atoms): 170 to 451 s each on 16 vCPUs (AMD EPYC, Intel Xeon).", "r²SCAN response to a field in VASP, 4 runs (97 to 102 atoms): 790 to 997 s each on 16 vCPUs (AMD EPYC).", "r²SCAN+rVV10 force constants in VASP, 4 runs (97 to 102 atoms): 349 to 2,492 s each on 16 vCPUs (AMD EPYC, Intel Xeon).", "r²SCAN+rVV10 elastic constants in VASP, 4 runs (97 to 102 atoms): 614 to 1,109 s each on 16 vCPUs (AMD EPYC).", "HSE06 levels in VASP, 4 runs (97 to 102 atoms): 122 to 166 s each on 16 vCPUs (AMD EPYC).", "r²SCAN optical spectrum in VASP, 4 runs (97 to 102 atoms): 330 to 763 s each on 16 vCPUs (AMD EPYC).", "r²SCAN+rVV10 elastic constants in VASP, with no result, 2 runs: 773 to 1,270 s each on 16 vCPUs (AMD EPYC, Intel Xeon)."]}